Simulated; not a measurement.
{"formula": "AgRuCl4", "space_group": "P-1", "property": "effective masses", "method": {"name": "r²SCAN+rVV10 without spin–orbit coupling or phonons, as the bare bands' conductivity masses, averaged over each edge's carriers at 300 K", "program": "The DFT code and BoltzTraP2 26.3.1"}, "notes": ["A carrier's mass is the harmonic mean over directions.", "The distance to the next band is the least at one k-point, among the states within 0.1 eV of the edge.", "The moments are held in their order, which a real crystal may have lost at 300 K. Another order, even of nearly the same energy, can halve or double a heavy mass.", "Values are capped at 50 mₑ. A heavier mass is only rough, and the interpolation's noise can make it far too light.", "The remaining notes are on the crystal's structure and ground state.", "Without a U, the gap in r²SCAN+rVV10 of a compound with moments on an open d shell can be several times too narrow.", "r²SCAN+rVV10 can choose the wrong magnetic order, or give one to a crystal that really has none."], "caution": "Some of these results are doubtful; see the notes after them.", "structure": {"cell": {"a": 3.583, "b": 5.857, "c": 6.883, "alpha": 76.72, "beta": 87.12, "gamma": 72.27}, "sites": [["Ag", "1a", 0, 0, 0], ["Ru", "1f", 0.5, 0, 0.5], ["Cl", "2i", 0.1321, 0.761, 0.4147], ["Cl", "2i", 0.411, 0.2422, 0.1728]], "relaxed_in": "r²SCAN+rVV10", "starting_structure": "a calculated one from the Alexandria database"}, "values": {"electron_mass_mₑ": 3.9, "electron_masses_by_direction_mₑ": {"at 15° from a": 2.1, "at 15° from c": 3.8, "at 9° from the normal to the ac plane": 21}, "electron_mass_within_layers_mₑ": 2.8, "electron_density_of_states_mass_mₑ": 4.6, "effective_density_of_conduction_states_at_300_K_per_cm3": 2.5e+20, "distance_to_the_next_conduction_band_of_its_spin_eV": 1.16, "hole_mass_mₑ": 3.0, "hole_masses_by_direction_mₑ": {"at 27° from a": 1.9, "at 2° from [10−1]": 2.2, "normal to the ac plane": "over 50"}, "hole_mass_within_layers_mₑ": 2.0, "hole_density_of_states_mass_mₑ": 7.2, "effective_density_of_valence_states_at_300_K_per_cm3": 4.8e+20, "distance_to_the_next_valence_band_of_its_spin_eV": 0.13}, "ground_state": {"method": "r²SCAN+rVV10", "program": "dft", "energy_above_hull_meV_per_atom": 24, "magnetic_order": "antiferromagnetic", "kind_of_order_is_decided_in_this_method": false}, "notes_on_the_results": {"notes": ["Holes: 1.90 mₑ at 27° from a, 2.19 at 2° from [10−1] and 71 normal to the ac plane, with a harmonic mean of 3.01. Within the layers the mass runs from 1.90 mₑ at 27° from a to 2.19 at 2° from [10−1], with a harmonic mean of 2.04. Their density-of-states mass, with all bands and valleys, is 7.19 mₑ. At the edge's own wavevector, the next band of its spin lies 0.27 eV lower. Among the states within 0.1 eV of the edge, that vertical distance falls to about 0.13 eV.", "The gap of these bands, 0.36 eV, is well under HSE06's, 1.51, so their edges may be other states than the real ones, or have other shapes.", "The magnetic cell is twice as large as the crystal's primitive cell. That folds the bands, so the next band can be the same one, brought from another wavevector.", "The remaining notes are on the crystal's structure and ground state.", "The crystal's relaxation began in space group C2/m with 6 atoms in the primitive cell, and didn't keep that symmetry.", "The magnetic order is undecided, since the lowest states are too close to rank with confidence.", "The gap depends on the order: in r²SCAN+rVV10 and on the same k-points, another state, with a net moment of 1.0 μB per formula unit, has a gap that is 0.12 eV narrower.", "The ground state leaves out spin–orbit coupling, which is strong on Ru, and can change or remove the moments, and with them the order and any gap."], "on_the_method": {"known_error": "We have no test on magnets or on bands as narrow as its electrons' and holes', whose masses depend strongly on the functional, and whose real carriers often hop as small polarons."}}, "run_times": {"this_property": ["r²SCAN+rVV10 single point with band energies, 6 runs (12 atoms, 512 k-points, spin-polarised): from 30 s (bands at 106 k-points) to 1.9 min (bands at 320 k-points) on 16 vCPUs, summing to 6.9 min.", "BoltzTraP2, band interpolation and Boltzmann transport (12 atoms, 8 bands, 616 irreducible k-points): 8 s on 4 vCPUs (AMD EPYC).", "Together these used 1.9 vCPU-hours."]}}